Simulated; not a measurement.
{"film": "amorphous ZrSiO₄", "gas": "Kr", "method": "Plane-wave PAW DFT in VASP 6.6.1, at Γ, in fixed periodic cells with one neutral molecule or atom of the gas. The learned potential PET-MAD-S 1.6, with D3, proposed the sites and paths, and chose the optimiser's steps. Any structure here was then relaxed on r²SCAN+rVV10's own forces, with a cutoff of 400 eV and VASP's standard PAW datasets for most non-metals. Those settings also gave the vibrations, and leave multiple bonds such as N₂'s about 1% too long. Energies are single points at those structures, with more accurate datasets and a cutoff of 600 eV, in r²SCAN+rVV10, rev-vdW-DF2, PBE0-D3(BJ) and r²SCAN. The last lacks long-range dispersion, and any of them may prefer another site or path than the first's. Spin is assumed to be absent. Energies have no zero-point or thermal term, unless they say so.", "cells": "The film is modelled by 6 periodic cells, with no surface, which were chosen from 8 for a low energy, a wide gap and few dangling bonds. First the learned potential PET-MAD-S 1.6 quenched them from the melt at a median of about 70 K/ps, with springs to keep hot anions from pairing. r²SCAN, in an earlier build of our DFT code, then aged each by keeping whichever of over 100 local disturbances lowered it, and r²SCAN+rVV10 relaxed it to zero stress. This case tried 5 of them, with their atoms relaxed again in VASP.", "check_against_measurements": "This case has no verdict of its own. r²SCAN+rVV10's medians, with zero-point energy, were compared with measurements by marks that were set beforehand. For He, Ne, H₂, O₂, Ar and N₂ in plain, melt-quenched amorphous SiO₂ they're 0.07 eV from silica glass's heats of solution on average, and five bind too strongly. That passes the mark of 0.1 eV, but is 64% of their mean size, so it shows little more than that they're small. SiO₂ of ordinary density that was built by bond switching does the same.", "known_errors": "These are in r²SCAN+rVV10, with percentages of the values' mean size. A case's cells scatter by 0.12 eV (33%) on average, as a standard deviation, so a median of five is itself rough. In cells of 22 films, nearly all of light elements, eight k-points, relaxing at the final settings, or single points in a second code (our DFT code) each moved the value by at most 0.006 eV (under 2%) on average, as did eight copies of the cell with one molecule, in the learned potential. A harder search from another seed found a site more than 0.05 eV lower in 1 of 30 cells, by 0.38 eV (57% of that one).", "film_alone": {"atoms_in_a_cell": {"O": 72, "Si": 18, "Zr": 18}, "density_g_per_cm3": 3.84, "median_gap_at_Γ_eV": {"r²SCAN+rVV10": 4.34, "rev-vdW-DF2": 3.85, "PBE0-D3(BJ)": 6.26, "r²SCAN": 4.35}}, "definitions": "A cell's energy of solution is that of moving one molecule or atom from the vacuum to the lowest site found in that cell, and is negative where it binds. The gas has to stay whole, with no new covalent bond, though it may bind to a metal's ion, and H₂O, NH₃, HF and H₂ to any cation. The potential relaxed it from dozens of starts in each cell, and r²SCAN+rVV10 from the lowest few of those. A real film also has rare sites that cells so small lack, which could hold the first of a gas more tightly. The gas's vibrations are harmonic, with the film held. One whose force constant is negative or under 0.05 eV/Å² is listed as soft, and is raised to that wherever it's used. The film's strain energy is that of its atoms as they stand, with the gas taken away, minus the relaxed film's. Two of the film's atoms count as bonded up to 0.33 Å beyond their covalent radii's sum, but not a metal to a metal, Si or Ge, nor two cations that only share an edge. A bond is listed as broken or made only if their distance also changes by more than 0.5 Å.", "cells_with_a_value": 5, "median_energy_of_solution_eV": {"r²SCAN+rVV10": 0.51, "rev-vdW-DF2": 0.6, "PBE0-D3(BJ)": 0.53, "r²SCAN": 0.87}, "methods_with_dispersion_agree": {"on_the_sign": true, "spread_eV": 0.09, "as_a_percent_of_r²SCAN+rVV10's": 18}, "r²SCAN+rVV10's_median_with_the_gas's_zero-point_energy_eV": 0.52, "by_cell": {"cell 1": {"energy_above_the_free_gas_eV": {"r²SCAN+rVV10": 0.55, "rev-vdW-DF2": 0.71, "PBE0-D3(BJ)": 0.54, "r²SCAN": 0.91}, "r²SCAN+rVV10": {"zero-point_energy_above_the_free_gas's_eV": 0.02, "gas's_wavenumbers_per_cm": [80, 90, 150], "nearest_contacts_Å": "Kr···O 2.79, Kr···Si 3.00, Kr···O 3.00, Kr···O 3.02, Kr···O 3.04, Kr···O 3.05", "gas's_Bader_charge": 0.02, "from_its_centre_to_the_untouched_film's_nearest_atom_Å": 2.37, "film's_largest_move_Å": "O 0.44", "film's_strain_energy_eV": 0.28, "film's_bonds_changed": "none", "film's_atoms_within_4_Å_of_that_centre": "O 1.05 -2.58 -0.18; Si -0.79 2.51 1.44; O -0.10 1.55 2.57; O -2.14 -1.19 -1.76; O -1.59 1.82 -1.85; O 0.32 3.00 0.41; O -2.16 2.08 0.74; Si 2.49 -1.85 -0.24; O 2.72 -0.66 -1.39; O 1.96 1.84 -1.64; O -3.00 -0.86 1.13; O 3.00 -1.22 1.15; Si -2.75 1.99 -0.77; O -0.94 -1.71 2.94; Si -2.24 -2.03 1.94; O -1.77 -3.05 0.75; O -0.02 -1.24 -3.44; Si -1.35 -2.00 -2.89; Zr 3.68 1.07 -0.59; Zr -0.35 -3.92 -0.35"}}, "cell 2": {"energy_above_the_free_gas_eV": {"r²SCAN+rVV10": -0.02, "rev-vdW-DF2": 0.1, "PBE0-D3(BJ)": -0.02, "r²SCAN": 0.3}, "r²SCAN+rVV10": {"zero-point_energy_above_the_free_gas's_eV": 0.01, "gas's_wavenumbers_per_cm": [50, 70, 120], "nearest_contacts_Å": "Kr···O 2.93, Kr···O 2.97, Kr···O 3.15, Kr···O 3.18, Kr···Si 3.20, Kr···O 3.23", "gas's_Bader_charge": 0.01, "from_its_centre_to_the_untouched_film's_nearest_atom_Å": 2.75, "film's_largest_move_Å": "O 0.19", "film's_strain_energy_eV": 0.09, "film's_bonds_changed": "none", "film's_atoms_within_4_Å_of_that_centre": "O -1.41 1.08 -2.33; O 2.13 -2.02 0.48; O -2.52 0.75 1.73; O -0.50 2.91 1.18; Si 1.35 -2.19 1.89; O -0.11 -2.77 1.64; O 1.12 2.13 -2.24; O 1.38 -0.93 2.91; O 2.36 2.54 0.64; Si -0.27 2.02 -3.00; O -0.20 1.43 3.37; O 3.54 -0.40 -1.29; Si -3.02 -0.67 2.27; O -1.79 -1.29 3.25; O -3.16 -2.01 1.34"}}, "cell 3": {"energy_above_the_free_gas_eV": {"r²SCAN+rVV10": 0.84, "rev-vdW-DF2": 0.98, "PBE0-D3(BJ)": 0.77, "r²SCAN": 1.2}, "r²SCAN+rVV10": {"zero-point_energy_above_the_free_gas's_eV": 0.02, "gas's_wavenumbers_per_cm": [80, 120, 170], "nearest_contacts_Å": "Kr···O 2.69, Kr···O 2.80, Kr···O 2.87, Kr···O 2.95, Kr···O 3.01, Kr···O 3.04", "gas's_Bader_charge": 0.01, "from_its_centre_to_the_untouched_film's_nearest_atom_Å": 2.41, "film's_largest_move_Å": "O 0.28", "film's_strain_energy_eV": 0.32, "film's_bonds_changed": "none", "film's_atoms_within_4_Å_of_that_centre": "O 0.11 -0.55 -2.63; O 1.59 0.17 2.29; O 0.27 2.58 1.25; O -1.57 -2.19 -1.21; O -2.12 2.13 0.27; O -1.25 -1.89 2.03; Zr -0.66 -2.99 0.37; O -2.02 1.12 -2.24; O 1.15 -2.66 1.47; O 3.08 0.97 -0.55; Si -0.81 3.24 0.27; Zr 0.54 -1.39 3.04; Si -1.16 0.22 -3.27; Si -2.93 1.92 -1.17; O -0.40 3.45 -1.27; Zr -0.06 -2.49 -2.75; O 1.62 2.17 -2.60; Zr 3.51 0.37 1.51; Si 2.76 2.31 -1.44; O 0.55 -3.68 -1.17; Zr 1.08 2.19 3.04"}}, "cell 4": {"energy_above_the_free_gas_eV": {"r²SCAN+rVV10": -0.05, "rev-vdW-DF2": 0.03, "PBE0-D3(BJ)": 0.09, "r²SCAN": 0.33}, "r²SCAN+rVV10": {"zero-point_energy_above_the_free_gas's_eV": 0.01, "gas's_wavenumbers_per_cm": [50, 80, 90], "nearest_contacts_Å": "Kr···O 3.09, Kr···O 3.10, Kr···O 3.11, Kr···O 3.27, Kr···O 3.28, Kr···O 3.32", "gas's_Bader_charge": 0.01, "from_its_centre_to_the_untouched_film's_nearest_atom_Å": 2.76, "film's_largest_move_Å": "O 0.99", "film's_strain_energy_eV": 0.17, "part_of_that_which_stays_once_the_film_is_relaxed_without_the_gas_eV": 0.05, "film's_bonds_changed": {"broken": {"Zr–O": 2}, "made": {"Zr–O": 2}}, "film's_atoms_within_4_Å_of_that_centre": "O 1.39 -2.57 1.02; O -1.04 1.55 2.48; O -1.09 -1.39 -2.56; O 3.21 0.26 0.55; O -2.46 2.07 -0.62; O 1.23 -0.24 -3.08; O 0.32 3.41 0.21; O -3.43 -0.10 0.40; Zr -2.72 1.55 1.46; O 0.10 2.47 -2.51; O 2.62 2.07 -1.36; Zr 3.18 -1.70 0.68; Si -0.21 -0.69 -3.71; O 3.22 -1.47 -1.51; Zr -1.08 3.52 -1.18"}}, "cell 5": {"energy_above_the_free_gas_eV": {"r²SCAN+rVV10": 0.51, "rev-vdW-DF2": 0.6, "PBE0-D3(BJ)": 0.53, "r²SCAN": 0.87}, "r²SCAN+rVV10": {"zero-point_energy_above_the_free_gas's_eV": 0.02, "gas's_wavenumbers_per_cm": [50, 70, 130], "nearest_contacts_Å": "Kr···O 2.80, Kr···O 2.92, Kr···O 3.13, Kr···O 3.18, Kr···O 3.19, Kr···O 3.28", "gas's_Bader_charge": 0.01, "from_its_centre_to_the_untouched_film's_nearest_atom_Å": 1.82, "film's_largest_move_Å": "O 1.69", "film's_strain_energy_eV": 0.48, "part_of_that_which_stays_once_the_film_is_relaxed_without_the_gas_eV": 0.24, "film's_bonds_changed": {"broken": {"Zr–O": 1}, "made": {"Si–O": 1, "Zr–O": 2}}, "film's_atoms_within_4_Å_of_that_centre": "O -1.15 -2.12 1.43; O 1.39 2.39 -0.95; O 0.56 -1.44 -2.73; O -0.50 2.81 1.42; O -2.30 1.66 -1.47; O 3.15 0.75 0.49; O 2.79 -1.67 -0.47; Si -2.31 -2.50 0.36; Zr -1.58 3.07 -0.23; Si 2.92 2.14 -0.34; O -3.38 -1.30 0.25; O -1.68 -3.18 -0.96; O -1.83 -0.39 -3.31; Si -2.02 1.22 -3.00; O -0.58 1.88 -3.34; Si 3.85 -0.68 0.19; Zr 2.20 -2.43 -2.22"}}}, "run_times": ["r²SCAN+rVV10 relaxation and vibrations of the free gas, in VASP (1 atoms): 47 s on 16 vCPUs (AMD EPYC).", "single points in r²SCAN+rVV10, then rev-vdW-DF2, then r²SCAN, then PBE0-D3(BJ), in VASP, 16 runs (1 to 109 atoms): 177 to 3,553 s each on 16 vCPUs (AMD EPYC, Intel Xeon).", "r²SCAN+rVV10 relaxation of the film alone, in VASP, 13 runs (108 atoms): 250 to 1,186 s each on 16 vCPUs (AMD EPYC, Intel Xeon).", "the search for sites and paths with the learned potential PET-MAD-S 1.6, 5 runs (109 atoms): 1,398 to 5,417 s each on 16 vCPUs (AMD EPYC).", "r²SCAN+rVV10 relaxation of the gas at a site, in VASP, 12 runs (109 atoms): 212 to 506 s each on 16 vCPUs (AMD EPYC, Intel Xeon).", "r²SCAN+rVV10 search for the saddle at a top, in VASP, 18 runs (109 atoms): 374 to 2,682 s each on 16 vCPUs (AMD EPYC, Intel Xeon).", "r²SCAN+rVV10 relaxations from both sides of the highest top, in VASP, 5 runs (109 atoms): 1,246 to 3,376 s each on 16 vCPUs (AMD EPYC, Intel Xeon).", "single points in r²SCAN+rVV10, in VASP, 10 runs (108 atoms): 339 to 541 s each on 16 vCPUs (AMD EPYC, Intel Xeon).", "r²SCAN+rVV10 vibrations of the gas in the held film, in VASP, 10 runs (109 atoms): 484 to 1,011 s each on 16 vCPUs (AMD EPYC)."]}